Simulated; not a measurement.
{"formula": "PtO", "space_group": "P4_2/mmc", "property": "phonon-limited electrical resistivity", "method": {"name": "An attempt at harmonic phonons and their coupling to the electrons by linear response in PBEsol, with spin–orbit coupling, and then at the Boltzmann equation, whose result our own script scales to the converged plasma energy", "program": "dft"}, "notes": ["The second relaxation has no spin–orbit coupling.", "It's in PBEsol since we don't run r²SCAN's linear response with spin–orbit coupling."], "caution": "Some of these results are doubtful; see the notes after them.", "structure": {"cell": {"a": 3.125, "c": 5.276}, "sites": [["Pt", "2c", 0, 0.5, 0], ["O", "2e", 0, 0, 0.25]], "relaxed_in": "r²SCAN", "starting_structure": "a calculated one from the Materials Project"}, "values": {"resistivity_300K_microohm_cm": null}, "ground_state": {"method": "r²SCAN", "program": "dft", "energy_above_hull_meV_per_atom": 106, "magnetic_order": "none"}, "notes_on_the_results": {"notes": ["No value is given. It is a semimetal or a poor metal, with a plasma energy of 1.0 eV in PBEsol, whose few carriers depend too much on the functional and the mesh.", "The run's numbers follow all the same. They may be far off.", "The DFT code relaxed the crystal again in PBEsol, where its volume is 1.6% smaller. Linear response gave its harmonic phonons and their coupling to the electrons, with spin–orbit coupling, on a mesh that stands for a supercell 12 Å wide. The electrons' smearing of 0.4 eV, with which the phonons were calculated, can hide a weak charge-density wave. For the sums over the Fermi surface, the phonons and their coupling were interpolated onto a much denser mesh.", "By the Boltzmann equation, phonons give a perfect crystal 47.3 μΩ cm at 300 K, as the inverse of its mean conductivity. It is 40.1 in the plane of a and b, and 74.0 along c.", "Carriers, in PBEsol: a plasma energy of 0.97 eV, 0.13 states per eV per atom at the Fermi level, and a root mean square speed of 0.18 × 10⁶ m/s. The plasma energy is a root mean square over directions. It is 1.03 in the plane of a and b, and 0.838 along c.", "Scattering: λ = 0.04, and λ_tr = 0.04 with each collision counted by how much it turns the current. Half of λ_tr comes from phonons under 11.7 meV. The lifetime, by Drude's formula, is 109 fs.", "In μΩ cm, the resistivity is 1207 λ_tr over the square of the plasma energy in eV, times 0.91 for how fully 300 K excites the phonons, and times 0.96 for the rest: the current favours the states that scatter least, and the bands change within kT of the Fermi level. With only the temperature and the phonons' excitation changed, as in Ziman's formula, it rises by 0.380% per K at 300 K, and falls to 8.95 μΩ cm at 77 K, where that formula errs high. Half of the resistivity at 77 K comes from phonons under 7.6 meV.", "The mean free path, weighted by the current, is 19.5 nm. A square wire 8 nm wide along a, the best of three directions at right angles, would have 110 μΩ cm, if its walls scatter every electron diffusely. Wires in other directions may differ: in our two tests on cubic metals, they gave up to 7% more in NiAl, and about twice as much in ReO₃.", "By Drude's formula, the resistivity is scaled from the plasma energy on the Fermi surface's mesh to the converged one. The mean free path isn't scaled, and its change with the mesh isn't given. With an eighth of the points on the mesh for the Fermi surface, the resistivity comes out within 1%, and changes by up to 4% along single directions, and the wire's differs by under 1%. The density of states on the mesh for the Fermi surface is 12% below the converged one, so λ is probably about as much too low. The figure that is given for the states at the Fermi level is the converged one, and not the mesh's. The phonons' own mesh wasn't refined.", "The remaining notes are on the crystal's structure and ground state.", "The ground state's bands, in r²SCAN, touch or overlap only slightly, and that functional can close a real gap.", "Spin–orbit coupling takes the ground state's density of states at the Fermi level from 0.12 to 0.10 per eV per atom."], "on_the_method": {"known_error": "In our tests on 16 heavy metals it gave 0.6 to 1.3 times the measured resistivities, and typically 0.85 times. Those runs had passed the checks that this one failed."}}, "run_times": {"this_property": ["PBEsol single point (4 atoms, 150 k-points): 4 s on 4 vCPUs (AMD EPYC).", "PBEsol relaxation, 2 runs (4 atoms, 5 steps): 6 s (720 k-points) and 14 s (4,050 k-points) on 4 vCPUs (AMD EPYC).", "PBEsol+SOC DFPT electron–phonon coupling with its ground state, Boltzmann resistivity and Eliashberg equations (4 atoms, 864 k-points, 32-point q-mesh, 10,976-point fine k- and q-mesh): 10 min on 60 vCPUs (Intel Xeon).", "Together these used 10 vCPU-hours."]}}